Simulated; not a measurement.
{"formula": "MnFePd4Ga2", "space_group": "P4/mmm", "property": "optical response and colour of a metal", "method": {"name": "r²SCAN", "program": "dft", "known_error": "In our tests on 21 metals, its reflectance near 633 nm missed the measured one by 4 percentage points in the median, but by 19 to 28 in copper, TiN and AuAl₂, and in an earlier test by 38 in VN."}, "notes": ["The spectrum is that of independent particles, without local fields or spin–orbit coupling. The free electrons' damping isn't calculated, but taken as 0.1 eV. The transitions between bands are smeared by 0.1 eV, and their lifetimes, which would smooth peaks and dips, are left out.", "A reflectance is a flat surface's at normal incidence, and the colour is that of its mirror reflection in daylight. They and ε are means over polarisations. The film is free-standing and has that mean ε, and the sunlight is AM1.5G. The sphere is far smaller than the wavelength, and a value for a range is a mean over photon energy.", "These are the figures of the magnetic order that is given, and can change much with that order. The plasma energy and colour can be far off if the moments are false.", "The lowest plasmon is taken as the first energy at which ε₁ rises through zero with an ε₂ under 2, or under 5 if that zero is sharp. The strongest peak of energy loss can lie far higher. Over 8 eV ε₁ often grazes zero, so the plasmon can be many eV wide, and another zero could have counted. Its energy hasn't been tested against measurement.", "The remaining notes are on the crystal's structure and ground state.", "r²SCAN puts the magnetic metals Cr, Fe and Co too low in energy beside many of their compounds, so one that has been made can seem unstable, most of all where that element is among its competing phases.", "r²SCAN can give a metal moments that are too large, or that the real one lacks, and can choose the wrong order."], "structure": {"cell": {"a": 4.394, "c": 5.963}, "sites": [["Mn", "1a", 0, 0, 0], ["Fe", "1d", 0.5, 0.5, 0.5], ["Pd", "4i", 0, 0.5, 0.2569], ["Ga", "1b", 0, 0, 0.5], ["Ga", "1c", 0.5, 0.5, 0]], "relaxed_in": "r²SCAN", "starting_structure": "a calculated one from the Open Quantum Materials Database"}, "values": {"unscreened_plasma_energy_of_free_electrons_eV": 6.15, "least_unscreened_plasma_energy_over_polarisations_eV": 5.85, "polarisation_of_plasmon_and_onset": "none, as they are those of the mean ε", "lowest_plasmon_eV": 13.02, "interband_onset_eV": null, "reflectance_percent": {"450 nm": 41, "550 nm": 45, "633 nm": 53, "650 nm": 54}, "permittivity_at_633_nm": {"ε1": -4.1, "ε2": 12}, "interband_ε2": {"0.5 eV": 42, "0.75 eV": 35, "1 eV": 17, "1.25 eV": 13, "1.5 eV": 9.6, "2 eV": 11, "3 eV": 11, "5 eV": 7.3}, "plasmonic_quality_−ε1/ε2_at_633_nm": 0.34, "colour_CIELAB": {"L*": 74, "a*": 5, "b*": 6, "C*": 7}, "sunlight_absorbed_by_an_opaque_piece_percent": 38, "daylight_through_a_10_nm_film_percent": 39, "width_of_hyperbolic_range_eV": 0.0, "absorption_of_a_small_sphere_in_water_um2_per_um3": {"400 to 700 nm": 22, "700 to 1350 nm": 7.1}, "mean_interband_ε2_from_800_to_2500_nm": 21}, "ground_state": {"method": "r²SCAN", "program": "dft", "energy_above_hull_meV_per_atom": 59, "magnetic_order": "ferromagnetic"}, "notes_on_the_results": {"notes": ["The free electrons' plasma energy is 6.15 eV (6.3 across c and 5.9 along c). The mean ε₁ first rises through zero at 2.42 eV, but with an ε₂ of 10 that is too damped to count as a plasmon. The lowest zero that is sharp, or has little loss, is the plasmon at 13.02 eV.", "The mean ε₂ of the transitions between bands is already over 1 at 0.3 eV, the lowest energy that is looked at, so no onset is given. A clear window, in which it stays under 1 just above the plasmon, is looked for only where the plasmon lies under 5 eV.", "At 633 nm, depending on the polarisation, it reflects 52% across c and 56% along c, a contrast of 4 points.", "The absorption of a small sphere of it in water has no strong, clear peak between 0.5 and 5 eV, but rises to 64 μm² per μm³ by 5 eV. The sphere's plasmon needs ε₁ near −3.5 and a small ε₂.", "From 7.48 eV to 7.97 eV, ε₁ is negative for one polarisation and positive for another, and that is the widest of several such stretches. But to count as hyperbolic it has to be larger in size than ε₂ in both, and no such range is 0.05 eV wide. Within that stretch it comes nearest at 7.76 eV, where ε is −0.43 + 4.4i across c and 0.25 + 4.7i along c."]}, "run_times": {"this_property": ["r²SCAN single point with independent-particle optics (8 atoms, 768 k-points, 384-point k-mesh for the optics, 138 bands, k·p interpolation between the k-points, spin-polarised): 6.0 min on 4 vCPUs (Intel Xeon)."]}}